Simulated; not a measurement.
{"material": "amorphous Ga₄₀Sn₄₀In₂₀ oxide", "family": "amorphous oxide semiconductors", "design": {"base": "In", "second": "Ga", "second_percent": 40, "third": "Sn", "third_percent": 40, "fourth": null, "fourth_percent": 0}, "nominal_atomic_percent": {"Ga": 14.81, "In": 7.41, "O": 62.96, "Sn": 14.81}, "method": "One cell of this glass, which learned potentials quenched from the melt and DFT then relaxed. One cell's values scatter about the glass's. Springs kept the hot anions from pairing. So fast a quench leaves more disorder than a real glass has, and the composition may really crystallise or unmix. VASP then calculated the cells in r²SCAN+rVV10 at one k-point, without spin. A cell counts as relaxed if no force is over 0.15 eV/Å. A learned potential proposes how the ions follow a strain or a field, and directions in which it slides are pinned. That can leave one cell's modulus a fifth too high. The moduli are Voigt's averages, an upper bound. Neighbours are counted within 1.32 times the cation's usual distance to its three nearest anions, and their means are over the cations. The mean bond length averages each kind of bond's median. The formation energy is from the elements' crystals and molecules, whose runs had their own cutoff and k-meshes, with no correction. The electrons' responses are plain r²SCAN's. The spectrum is of independent electrons on a finer mesh, with the empty bands raised by HSE06's shift. Tauc's line is fitted where α is 30,000 to 200,000 per cm, and no gap is given where it ends well below the cells' lowest transitions. The index is at 633 nm, from ε∞ in a finite field, with that spectrum's dispersion.", "check_against_measurements": {"summary": "Against measurements on dense films and bulk glasses of oxides and oxynitrides, this method's mean error, and its root-mean-square error in a change, were: density 1% low and 5% (45 cases); Young's modulus 18% low and 21% (29 cases); index 1% high and 3% (34 cases); dielectric constant κ 3% low and 37% (76 cases); Tauc gap 13% low and 23% (31 cases, and 1 with no value). Over amorphous materials of all sorts, they were 1% high and 2% for 50 bond lengths, and 1% high and 13% for 53 coordination numbers. No formation energy or thermal conductivity was compared.", "properties": {"density": {"bar": "met", "least_change_taken_as_resolved": "12%"}, "Young's modulus": {"bar": "missed, with an error in a change of 21% (23% among films), against a bar of 11% and 64% for predicting no change", "least_change_taken_as_resolved": "26%"}, "refractive index": {"bar": "missed, with an error in a change of 4.1% among films, against a bar of 3.5% and 19% for predicting no change", "least_change_taken_as_resolved": "7%"}, "dielectric constant κ": {"bar": "missed, with an error in a change of 37% (45% among films), against a bar of 15% and 90% for predicting no change", "least_change_taken_as_resolved": "57%"}, "mean bond length": {"bar": "missed, with an error in a change of 2.7% among films, against a bar of 2% and 22% for predicting no change", "least_change_taken_as_resolved": "4%"}, "mean coordination number": {"bar": "missed, with an error in a change of 13% (15% among films), against a bar of 10% and 69% for predicting no change", "least_change_taken_as_resolved": "17%"}}}, "atoms_in_the_cell": {"Ga": 14, "In": 8, "O": 63, "Sn": 15}, "density_g_per_cm3": 6.309, "youngs_modulus_gpa": 134.716, "mean_coordination": 5.432, "mean_bond_length_angstrom": 2.037, "formation_energy_ev_per_atom": -1.844, "bulk_modulus_gpa": 125.497, "shear_modulus_gpa": 50.987, "failures": [], "structure_from_the_learned_potential": {"cubic_cell_side_angstrom": 10.729, "positions_angstrom": {"Ga": [[6.435, 5.021, 6.62], [10.0, 9.817, 5.455], [5.547, 4.752, 3.351], [7.558, 9.653, 7.714], [2.141, 8.5, 9.824], [2.889, 1.6, 7.173], [9.095, 7.031, 6.333], [2.209, 9.141, 3.906], [6.562, 4.978, 10.425], [1.963, 4.338, 6.103], [2.76, 6.409, 4.512], [9.677, 4.76, 7.778], [1.361, 3.068, 9.264], [1.168, 7.089, 1.444]], "In": [[8.633, 0.911, 0.23], [9.768, 4.532, 0.318], [4.805, 10.658, 9.884], [4.553, 10.14, 5.981], [6.242, 10.129, 2.788], [2.701, 4.085, 1.706], [2.039, 8.315, 6.885], [5.688, 2.155, 1.586]], "O": [[0.853, 5.199, 1.639], [3.567, 8.236, 5.209], [2.815, 10.457, 6.995], [0.97, 1.457, 10.177], [7.493, 7.897, 8.619], [10.297, 3.219, 3.912], [5.619, 9.568, 7.854], [9.493, 10.528, 3.895], [3.307, 7.87, 8.474], [2.079, 2.427, 5.428], [6.82, 3.717, 2.378], [0.882, 8.97, 5.256], [2.766, 7.303, 0.47], [6.202, 9.385, 4.908], [9.836, 6.587, 4.757], [1.87, 4.765, 4.083], [7.921, 8.852, 2.062], [2.21, 1.937, 2.208], [5.656, 1.238, 3.78], [10.149, 0.561, 6.537], [2.914, 3.725, 7.609], [4.239, 3.257, 2.989], [9.343, 1.673, 9.178], [10.184, 7.454, 2.331], [6.888, 6.369, 3.651], [8.696, 8.838, 6.34], [3.985, 1.626, 8.816], [7.62, 1.055, 2.042], [5.999, 3.506, 7.732], [9.05, 9.84, 9.002], [8.283, 2.051, 4.741], [1.092, 1.945, 7.78], [6.519, 6.368, 0.881], [6.219, 3.971, 5.109], [7.998, 4.088, 9.716], [9.564, 2.653, 1.166], [0.05, 4.361, 9.248], [5.708, 6.769, 6.625], [2.748, 10.105, 10.547], [7.17, 0.866, 7.059], [5.22, 8.518, 10.355], [4.982, 0.289, 1.248], [9.044, 5.008, 2.422], [2.699, 3.798, 10.324], [5.249, 5.651, 9.224], [0.839, 9.248, 8.449], [8.761, 3.171, 7.154], [4.473, 1.612, 5.959], [2.094, 6.226, 6.219], [5.044, 8.333, 2.723], [0.129, 4.231, 6.345], [8.14, 5.59, 6.937], [10.256, 10.479, 0.752], [4.479, 5.804, 4.492], [1.232, 9.781, 2.437], [4.3, 5.46, 1.889], [3.376, 10.544, 4.071], [6.759, 1.069, 9.903], [2.08, 7.414, 3.131], [0.481, 7.887, 10.56], [8.94, 6.488, 0.092], [5.455, 3.492, 10.704], [10.171, 6.732, 7.877]], "Sn": [[8.12, 6.812, 2.05], [5.388, 7.595, 8.527], [8.549, 2.782, 2.872], [10.676, 5.221, 3.652], [9.491, 7.851, 9.413], [4.65, 7.26, 1.109], [1.573, 0.452, 1.029], [5.514, 7.525, 4.628], [6.425, 2.0, 5.496], [10.081, 2.428, 5.807], [7.544, 2.343, 8.527], [4.325, 3.647, 9.049], [3.387, 1.765, 4.014], [0.028, 0.365, 8.555], [9.896, 9.419, 2.377]]}}, "structure_relaxed_by_dft": {"cubic_cell_side_angstrom": 10.722, "positions_angstrom": {"Ga": [[6.423, 5.019, 6.62], [9.989, 9.817, 5.438], [5.555, 4.744, 3.351], [7.55, 9.661, 7.7], [2.134, 8.493, 9.814], [2.885, 1.599, 7.171], [9.094, 7.03, 6.323], [2.217, 9.133, 3.896], [6.561, 4.982, 10.429], [1.962, 4.334, 6.098], [2.766, 6.408, 4.51], [9.669, 4.764, 7.773], [1.362, 3.078, 9.254], [1.163, 7.078, 1.437]], "In": [[8.611, 0.889, 0.221], [9.763, 4.512, 0.322], [4.796, 10.658, 9.881], [4.548, 10.135, 5.984], [6.238, 10.122, 2.786], [2.706, 4.094, 1.715], [2.025, 8.306, 6.881], [5.676, 2.152, 1.585]], "O": [[0.848, 5.184, 1.638], [3.564, 8.232, 5.207], [2.805, 10.447, 7.001], [0.985, 1.453, 10.162], [7.482, 7.891, 8.621], [10.31, 3.19, 3.898], [5.61, 9.569, 7.847], [9.495, 10.552, 3.874], [3.307, 7.869, 8.461], [2.059, 2.415, 5.421], [6.827, 3.711, 2.368], [0.879, 8.964, 5.244], [2.767, 7.28, 0.458], [6.207, 9.385, 4.906], [9.838, 6.572, 4.748], [1.885, 4.752, 4.076], [7.916, 8.848, 2.053], [2.21, 1.935, 2.208], [5.655, 1.232, 3.776], [10.137, 0.558, 6.534], [2.92, 3.725, 7.602], [4.241, 3.258, 2.998], [9.336, 1.674, 9.175], [10.174, 7.452, 2.339], [6.9, 6.37, 3.66], [8.674, 8.837, 6.317], [3.976, 1.631, 8.822], [7.611, 1.043, 2.04], [5.992, 3.509, 7.739], [9.038, 9.838, 8.998], [8.281, 2.054, 4.739], [1.075, 1.959, 7.762], [6.518, 6.377, 0.89], [6.216, 3.962, 5.106], [7.998, 4.085, 9.713], [9.564, 2.626, 1.161], [0.053, 4.372, 9.243], [5.701, 6.771, 6.625], [2.752, 10.094, 10.548], [7.165, 0.862, 7.055], [5.218, 8.521, 10.35], [4.962, 0.284, 1.252], [9.036, 4.99, 2.431], [2.701, 3.802, 10.329], [5.235, 5.653, 9.226], [0.839, 9.248, 8.438], [8.757, 3.167, 7.144], [4.468, 1.618, 5.957], [2.091, 6.224, 6.223], [5.035, 8.331, 2.731], [0.121, 4.243, 6.327], [8.13, 5.593, 6.936], [10.247, 10.468, 0.739], [4.487, 5.799, 4.498], [1.229, 9.777, 2.431], [4.308, 5.458, 1.891], [3.382, 10.542, 4.07], [6.743, 1.064, 9.89], [2.095, 7.404, 3.112], [0.464, 7.889, 10.557], [8.933, 6.474, 0.101], [5.454, 3.488, 10.702], [10.168, 6.743, 7.879]], "Sn": [[8.126, 6.804, 2.058], [5.383, 7.596, 8.523], [8.549, 2.763, 2.865], [10.675, 5.197, 3.651], [9.463, 7.842, 9.419], [4.646, 7.261, 1.111], [1.571, 0.454, 1.027], [5.521, 7.523, 4.629], [6.424, 1.993, 5.489], [10.085, 2.426, 5.804], [7.542, 2.344, 8.524], [4.321, 3.651, 9.053], [3.379, 1.77, 4.013], [0.032, 0.371, 8.548], [9.888, 9.416, 2.369]]}}, "run_times": ["melt and quench on the learned potential PET-MAD-S 1.6 (with VASP's single points, to correct its pressure), 5 runs (97 to 100 atoms): 2,343 to 4,164 s each on 16 vCPUs (AMD EPYC, Intel Xeon).", "r²SCAN+rVV10 relaxation in VASP, 6 runs (97 to 100 atoms): 695 to 7,281 s each on 16 vCPUs (AMD EPYC, Intel Xeon).", "r²SCAN response to a field in VASP, 4 runs (97 to 100 atoms): 1,535 to 2,783 s each on 16 vCPUs (AMD EPYC, Intel Xeon).", "r²SCAN+rVV10 force constants in VASP, 4 runs (97 to 100 atoms): 1,388 to 2,500 s each on 16 vCPUs (AMD EPYC, Intel Xeon).", "r²SCAN+rVV10 elastic constants in VASP, 6 runs (97 to 100 atoms): 2,523 to 3,391 s each on 16 vCPUs (AMD EPYC, Intel Xeon).", "HSE06 levels in VASP, 4 runs (97 to 100 atoms): 221 to 353 s each on 16 vCPUs (AMD EPYC, Intel Xeon).", "r²SCAN optical spectrum in VASP, 4 runs (97 to 100 atoms): 1,130 to 1,802 s each on 16 vCPUs (AMD EPYC, Intel Xeon).", "r²SCAN response to a field in VASP (again, by damped steps, as the Born charges had missed their sum rule) (100 atoms): 5,470 s on 16 vCPUs (AMD EPYC).", "melt and quench on the learned potential PET-MAD-S 1.6 (100 atoms): 6,092 s on 4 vCPUs (Intel Xeon)."]}